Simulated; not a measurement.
{"formula": "La2I3Cl3", "space_group": "P-6", "property": "orbital make-up of the electronic states", "method": {"name": "r²SCAN+rVV10, with Löwdin's projections of the states", "program": "our DFT code", "known_error": "In our tests on 61 crystals, our DFT code and VASP agreed within 0.05 eV on a centre and 1 point on a share nine times in ten, but another choice of orbitals often changes a share by 10 to 60% of itself, and typically moves a centre by 0.1 eV, or by 0.3 for an early metal's d and 0.7 for a metal's p."}, "notes": ["Our DFT code projects the states on free atoms' orbitals, made orthogonal by Löwdin's method, and our own script averages over energy, so counts and shares are approximate.", "A shell's centre is the mean energy of the middle 80% of its filled states, over all its element's atoms, and its marks are the means around their 10% and 90% points. Its count includes its share of the bonds, so a formally empty shell has one too.", "Energies are from the valence-band top, and states are counted down to −12 eV, or −17 for La 5d, I 5p and Cl 3p. A shell may have gaps between its marks, so its centre is a mean and needn't be a level. Weight in a distant band can pull a mark far out, and the centre too.", "The shares of the highest filled and the lowest empty state are means over any states that are degenerate with them. Those within 0.3 eV can differ, since a flatter band nearby can outweigh that state.", "The rest of the states lies in shells that aren't named, such as most elements' outer s, or in no orbital, as between the atoms. Most metals' empty p shells aren't projected on, so their neighbours' counts and shares take in part of that weight.", "The d shell of La is wide enough to take in part of the neighbours' states, so its weight in the filled states can be too high.", "The f shell of La is empty in the free atom, so its count is mixed in from other states, and its weight in the filled states depends much on the projection.", "r²SCAN puts the empty f levels of La too low, so their share of the lowest empty states can be too high.", "These states are calculated without spin–orbit coupling, which would split I 5p.", "The remaining notes are on the crystal's structure and ground state.", "The gap of a halide in r²SCAN+rVV10 is typically 25 to 35% too narrow, by our tests.", "With spin–orbit coupling a gap in r²SCAN+rVV10 is usually too narrow, so it needn't be nearer the real one than the gap without."], "structure": {"cell": {"a": 8.081, "c": 4.488}, "sites": [["La", "1a", 0, 0, 0], ["La", "1d", "1/3", "2/3", 0.5], ["I", "3j", 0.0024, 0.4169, 0], ["Cl", "3k", 0.0114, 0.7662, 0.5]], "relaxed_in": "r²SCAN+rVV10", "starting_structure": "a calculated one from the Open Quantum Materials Database"}, "values": {"filled_shells": {"La 5d": {"electrons_per_atom": 1.7, "centre_eV": null, "lower_mark_eV": null, "upper_mark_eV": -0.7}, "La 4f": {"electrons_per_atom": 0.2, "centre_eV": -1.43, "lower_mark_eV": -3.1, "upper_mark_eV": -0.4}, "I 5p": {"electrons_per_atom": 5.2, "centre_eV": -1.16, "lower_mark_eV": -2.9, "upper_mark_eV": -0.3}, "Cl 3p": {"electrons_per_atom": 5.4, "centre_eV": -2.51, "lower_mark_eV": -3.6, "upper_mark_eV": -0.8}}, "shares_within_0.3_eV_of_the_valence_band_top_percent": {"I 5p": 73, "Cl 3p": 22, "La 5d": 3, "La 4f": 1, "the rest": 1}, "shares_within_0.3_eV_of_the_conduction_band_bottom_percent": {"La 4f": 93, "La 5d": 5, "I 5p": 1, "the rest": 1}, "shares_of_the_highest_filled_state_percent": {"I 5p": 70, "Cl 3p": 26, "La 5d": 3, "the rest": 1}, "shares_of_the_lowest_empty_state_percent": {"La 4f": 48, "La 5d": 39, "I 5p": 4, "Cl 3p": 1, "the rest": 7}}, "ground_state": {"method": "r²SCAN+rVV10", "program": "our DFT code", "energy_above_hull_meV_per_atom": 22, "magnetic_order": "none"}, "notes_on_the_results": {"notes": ["Part of La 5d lies far down, among the s bands, which pull its lower mark down to −12.5 eV, and can pull its centre too, which comes out at −3.18 eV, so neither is given as a value."]}, "run_times": {"this_property": ["Our DFT code, r²SCAN+rVV10 single point with density of states (8 atoms, 96 k-points, 832-point k-mesh for the density of states): 22 s on 16 vCPUs (Intel Xeon)."]}}